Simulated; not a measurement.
{"formula": "Tl2Ag5F12", "space_group": "P-1", "property": "electric field gradients and quadrupole couplings", "method": {"name": "r²SCAN", "program": "dft", "known_error": "In our tests on 74 crystals, none a known magnet or with a U, 83 quadrupole couplings lay typically 10% from the measured ones, but small ones can be far off, and in four salts with nearly degenerate d orbitals Fe's Mössbauer splittings were mostly 1.6 to 3 times too large."}, "notes": ["The gradients are for atoms at rest. Vzz is the tensor's principal value of largest size. A site's number counts its element's sites in the structure's order.", "Spin–orbit coupling is left out, which can move the gradients at and beside Tl. In our tests it moved some heavy elements' by next to nothing, and Bi's in Bi₂Se₃ by over half.", "We haven't compared a gradient at Tl with measurement, so the known error doesn't cover it.", "The gradients are those of the magnetic state, whose order, uneven filling of the orbitals or slight distortion can give a site a gradient or an asymmetry that the structure's symmetry forbids. Where it makes a site's atoms differ, the largest is given.", "The remaining notes are on the crystal's structure and ground state.", "r²SCAN can choose the wrong magnetic order, or give one to a crystal that really has none."], "caution": "Some of these results are doubtful; see the notes after them.", "structure": {"cell": {"a": 5.49, "b": 5.591, "c": 9.699, "alpha": 99.87, "beta": 99.35, "gamma": 101.56}, "sites": [["Tl", "2i", 0.2746, 0.1856, 0.4617], ["Ag", "1a", 0, 0, 0], ["Ag", "2i", 0.1939, 0.5961, 0.2008], ["Ag", "2i", 0.3777, 0.6728, 0.8574], ["F", "2i", 0.0271, 0.791, 0.4127], ["F", "2i", 0.0355, 0.2254, 0.2733], ["F", "2i", 0.2061, 0.3438, 0.9649], ["F", "2i", 0.3345, 0.9087, 0.0806], ["F", "2i", 0.4459, 0.5485, 0.6246], ["F", "2i", 0.4849, 0.0559, 0.6359]], "relaxed_in": "r²SCAN", "starting_structure": "a calculated one from the Alexandria database"}, "values": {"sites": {"Tl": {"Vzz_1e21_V_per_m2": -8.7, "asymmetry": 0.61}, "Ag1": {"Vzz_1e21_V_per_m2": -6.96, "asymmetry": 0.17, "Vzz_axis": "at 85° to its shortest bond (to F)"}, "Ag2": {"Vzz_1e21_V_per_m2": 7.67, "asymmetry": 0.55, "Vzz_axis": "at 89° to its shortest bond (to F)"}, "Ag3": {"Vzz_1e21_V_per_m2": 6.04, "asymmetry": 0.61, "Vzz_axis": "at 77° to its shortest bond (to F)"}, "F1": {"Vzz_1e21_V_per_m2": -8.89, "asymmetry": 0.68}, "F2": {"Vzz_1e21_V_per_m2": 12.4, "asymmetry": 0.23}, "F3": {"Vzz_1e21_V_per_m2": 9.99, "asymmetry": 0.35}, "F4": {"Vzz_1e21_V_per_m2": 6.87, "asymmetry": 0.38}, "F5": {"Vzz_1e21_V_per_m2": -7.91, "asymmetry": 0.34}, "F6": {"Vzz_1e21_V_per_m2": 7.83, "asymmetry": 0.86}}}, "ground_state": {"method": "r²SCAN", "program": "dft", "energy_above_hull_meV_per_atom": 39, "magnetic_order": "antiferromagnetic", "kind_of_order_is_decided_in_this_method": false}, "notes_on_the_results": {"notes": ["By Löwdin's projections, Ag1's d orbitals hold 9.43 electrons, and dxy + dx²−y² − (dxz + dyz)/2 − dz² is −0.47, with z along the axis of Vzz; Ag2's d orbitals hold 9.93 electrons, and dxy + dx²−y² − (dxz + dyz)/2 − dz² is +0.01, with z along the axis of Vzz; Ag3's d orbitals hold 9.92 electrons, and dxy + dx²−y² − (dxz + dyz)/2 − dz² is −0.01, with z along the axis of Vzz. These counts move charge from anions to cations, so they compare only between sites with like neighbours, and to about 0.03 electron. A positive imbalance makes Vzz more positive, but uneven p orbitals, which aren't counted, often outweigh it.", "Where the asymmetry is near 1, Vzz's sign and axis say little.", "The remaining notes are on the crystal's structure and ground state.", "The crystal's relaxation began in space group C2/m with 19 atoms in the primitive cell, and didn't keep that symmetry.", "The magnetic order is undecided, since the lowest states are too close to rank with confidence.", "The ground state's band edges weren't searched for again with spin–orbit coupling, so its gap with that may be too wide.", "Without a U, the gap in r²SCAN of a compound with moments on an open d shell can be several times too narrow."]}, "run_times": {"this_property": ["r²SCAN single point with electric field gradients (38 atoms, 84 k-points, spin-polarised): 3.2 min on 16 vCPUs (Intel Xeon).", "r²SCAN single point (38 atoms, 84 k-points, spin-polarised): 3.7 min on 16 vCPUs (Intel Xeon).", "Together these used 1.8 vCPU-hours."]}}